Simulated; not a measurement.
{"formula": "AgBiPtS3", "space_group": "P2_12_12_1", "property": "band gap under pressure", "method": {"name": "r²SCAN, from cells of slightly less and more volume with the shape and atoms relaxed, at 0 K", "program": "dft", "known_error": "In our tests of r²SCAN on nine mostly stiff crystals without moments, the gap's dE/d ln V was on average 1.0 eV from the measured one and its dE/dP 7 meV per GPa, though a soft crystal's error per GPa can be many times that."}, "notes": ["The slopes leave out spin–orbit coupling, which can change them.", "The remaining notes are on the crystal's structure and ground state.", "r²SCAN puts Cu's and Ag's filled d levels too high, so such a compound's gap is typically 0.6 to 1.1 eV too narrow, and can close.", "With spin–orbit coupling a gap in r²SCAN is usually too narrow, so it needn't be nearer the real one than the gap without."], "caution": "Some of these results are doubtful; see the notes after them.", "structure": {"cell": {"a": 4.796, "b": 8.052, "c": 13.627}, "sites": [["Ag", "4a", 0.0392, 0.1691, 0.4453], ["Bi", "4a", 0.0677, 0.1635, 0.1279], ["Pt", "4a", 0.0124, 0.5986, 0.7445], ["S", "4a", 0.1961, 0.1076, 0.9127], ["S", "4a", 0.2306, 0.3437, 0.7115], ["S", "4a", 0.1995, 0.5758, 0.9005]], "relaxed_in": "r²SCAN", "starting_structure": "a calculated one from the Open Quantum Materials Database"}, "values": {"gap_slope_with_pressure_meV_per_GPa": 39.7, "gap_slope_with_log_volume_eV": -1.56, "least_direct_gap_slope_with_log_volume_eV": null, "hydrostatic_bulk_modulus_GPa": 39.2}, "ground_state": {"method": "r²SCAN", "program": "dft", "energy_above_hull_meV_per_atom": 12, "band_gap_eV": 0.92, "band_gap_with_spin_orbit_eV": 0.68, "magnetic_order": "none"}, "notes_on_the_results": {"notes": ["With 2% less and more volume (steps of 0.02 in ln V), and the shape and atoms relaxed, the pressure changes by +0.89 and −0.68 GPa, which is a bulk modulus of 39.2 GPa. Each 1% of volume changes a by 0.89%, b by 0.16% and c by −0.05%.", "The r²SCAN gap changes by +36 meV when squeezed and by −26 meV when stretched, so dE/d ln V is −1.56 eV and dE/dP is 39.7 meV per GPa.", "The least direct gap changes by +37 meV when squeezed and by −24 meV when stretched. Those make no single slope. The squeezed side alone gives a dE/d ln V of −1.83 eV and the stretched side −1.18, and neither counts as a result.", "The remaining notes are on the crystal's structure and ground state.", "The crystal's relaxation moved far from the starting structure.", "The ground state's band edges weren't searched for again with spin–orbit coupling, so its gap with that may be too wide."]}, "run_times": {"this_property": ["r²SCAN relaxation in a fixed cell, 6 runs (24 atoms, 72 k-points): from 40 s (4 steps) to 98 s (7 steps) on 16 vCPUs, summing to 6.8 min.", "r²SCAN single point with band energies, 3 runs (24 atoms, 48 k-points): from 19 s (bands at 28 k-points) to 34 s (bands at 31 k-points) on 16 vCPUs (AMD EPYC), summing to 80 s.", "Together these used 2.2 vCPU-hours."]}}